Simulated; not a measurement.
{"formula": "MgHg2S3", "space_group": "Imm2", "property": "band gap under pressure", "method": {"name": "r²SCAN+rVV10, from cells of slightly less and more volume with the shape and atoms relaxed, at 0 K", "program": "dft", "known_error": "In our tests of r²SCAN on nine mostly stiff crystals without moments, the gap's dE/d ln V was on average 1.0 eV from the measured one and its dE/dP 7 meV per GPa, though a soft crystal's error per GPa can be many times that."}, "notes": ["The slopes leave out spin–orbit coupling, which can change them.", "The remaining notes are on the crystal's structure and ground state.", "Without spin–orbit coupling, a narrow gap in r²SCAN+rVV10 of a compound of Sb, Te, Hg or Tl can be too wide as well as too narrow."], "values": {"gap_slope_with_pressure_meV_per_GPa": 35.6, "gap_slope_with_log_volume_eV": -2.18, "least_direct_gap_slope_with_log_volume_eV": -2.18, "hydrostatic_bulk_modulus_GPa": 61.3}, "structure": {"cell": {"a": 4.125, "b": 12.313, "c": 5.781}, "sites": [["Mg", "2a", 0, 0, 0], ["Hg", "4d", 0, 0.3348, 0.0057], ["S", "2b", 0, 0.5, 0.2739], ["S", "4d", 0, 0.161, 0.2455]], "relaxed_in": "r²SCAN+rVV10", "starting_structure": "a calculated one from the Alexandria database"}, "ground_state": {"method": "r²SCAN+rVV10", "program": "dft", "energy_above_hull_meV_per_atom": 54, "band_gap_eV": 0.93, "band_gap_with_spin_orbit_eV": 0.91, "magnetic_order": "none"}, "notes_on_the_results": {"notes": ["With 2% less and more volume (steps of 0.02 in ln V), and the shape and atoms relaxed, the pressure changes by +1.28 and −1.17 GPa, which is a bulk modulus of 61.3 GPa. Each 1% of volume changes a by 0.31%, b by 0.32% and c by 0.37%.", "The r²SCAN+rVV10 gap changes by +44 meV when squeezed and by −44 meV when stretched, so dE/d ln V is −2.18 eV and dE/dP is 35.6 meV per GPa.", "The gap stays direct, so the least direct gap has nearly the same slope."]}, "run_times": {"this_property": ["r²SCAN+rVV10 relaxation in a fixed cell, 6 runs (6 atoms, 243 k-points): from 5 s (1 step) to 13 s (5 steps) on 16 vCPUs (AMD EPYC), summing to 49 s.", "r²SCAN+rVV10 single point with band energies, 3 runs (6 atoms, bands at 58 k-points): from 8 s (144 k-points) to 9 s (160 k-points) on 4 vCPUs (AMD EPYC), summing to 25 s.", "Together these used 15 vCPU-minutes."]}}